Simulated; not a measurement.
{"formula": "KBaSbO4", "space_group": "I4mm", "property": "relaxed structure and formation energy", "method": {"name": "r²SCAN", "program": "dft", "known_error": "On oxides and halides in our tests, it missed measured formation enthalpies by 0.07 eV per atom and volumes by 1% on average. Its competing phases and elements may have used any of our builds. Put on one zero, their energies agreed within 0.13 meV per atom in nine of ten, but about one magnetic run in fifty ended in another state."}, "notes": ["A learned potential took the relaxation's first steps, and DFT finished it. No distortion of lower symmetry was looked for, except any that an order of spins or orbitals brings, so the crystal may be unstable against one.", "The values with spin–orbit coupling rest on a further run, with no atom moved. All the others leave it out.", "The hull is built from a list of measured and predicted phases of these elements, in the same method. Most of those were relaxed by a learned potential and then loosely by DFT, which in a few left the potential's cell as it was.", "A label such as O1 counts that element's sites, in the structure's order.", "The formation energy is relative to bcc K, bcc Ba, rhombohedral Sb and O₂ molecules.", "Our list of phases has no other structure of this formula, so none was compared.", "The gap in r²SCAN is typically 20 to 30% too narrow, by our tests."], "values": {"formation_energy_eV_per_atom": -2.182, "energy_above_hull_meV_per_atom": 0, "cohesive_energy_eV_per_atom": 4.58, "band_gap_eV": 2.81, "gap_is_direct": false, "least_direct_gap_eV": 3.33, "density_g_per_cm3": 5.52, "volume_Å3_per_atom": 15.58, "magnetic_order": "none", "formation_energy_with_spin_orbit_eV_per_atom": -2.177, "band_gap_with_spin_orbit_eV": 2.81, "least_direct_gap_with_spin_orbit_eV": 3.32, "dimensions_of_bonding": 3, "is_polar": true, "nearest_neighbours_Å": {"Sb–O": 1.92, "Ba–O": 2.61, "K–O": 2.74}, "neighbours": {"K": "9 O (1 at 2.74 and 8 at 2.87 Å)", "Ba": "9 O (1 at 2.61, 4 at 2.83 and 4 at 2.87 Å)", "Sb": "6 O (1 at 1.92, 1 at 1.97 and 4 at 2.03 Å) [SbO₆ octahedron, angles 87 to 93°]", "O1": "1 Sb at 1.92 Å, 1 Ba at 2.61 Å and 4 K at 2.87 Å", "O2": "1 Sb at 1.97 Å, 1 K at 2.74 Å and 4 Ba at 2.87 Å", "O3": "2 Sb at 2.03 Å (173° apart), 2 Ba at 2.83 Å and 2 K at 2.87 Å"}, "shortest_distances_of_other_pairs_Å": {"K–Sb": 3.45, "Ba–Sb": 3.55, "K–Ba": 3.88}, "lowest_mixture_of_other_formulas": [{"formula": "Ba4Sb2O9", "space_group": "P6_3/m", "share_of_atoms": 0.536, "formation_energy_eV_per_atom": -2.485, "structure_is_by_analogy": true}, {"formula": "K3SbO4", "space_group": "P-1", "share_of_atoms": 0.286, "formation_energy_eV_per_atom": -1.741, "structure_is_by_analogy": true}, {"formula": "KSbO3", "space_group": "Pn-3", "share_of_atoms": 0.179, "formation_energy_eV_per_atom": -1.786, "structure_is_from": "the Materials Project"}], "energy_above_that_mixture_meV_per_atom": -35}, "structure": {"cell": {"a": 4.058, "c": 13.243}, "sites": [["K", "2a", 0, 0, 0], ["Ba", "2a", 0, 0, 0.3024], ["Sb", "2a", 0, 0, 0.6442], ["O", "2a", 0, 0, 0.4995], ["O", "2a", 0, 0, 0.7931], ["O", "4b", 0, 0.5, 0.1535]], "relaxed_in": "r²SCAN", "before_relaxation": {"source": "a guess, made by putting other elements into another crystal's structure, and relaxing or resizing it with learned potentials", "space_group": "I4mm", "cell": {"a": 4.065, "c": 13.211}, "sites": [["K", "2a", 0, 0, 0], ["Ba", "2a", 0, 0, 0.3016], ["Sb", "2a", 0, 0, 0.6435], ["O", "2a", 0, 0, 0.498], ["O", "2a", 0, 0, 0.7932], ["O", "4b", 0, 0.5, 0.1532]]}}, "notes_on_the_results": {"notes": ["Through its 9 O, Ba shares faces with 4 Ba and 4 Sb, and corners with 4 Ba and 1 Sb. Through its 6 O, Sb shares faces with 4 Ba, and corners with 1 Ba and 4 Sb (Sb–O–Sb 173°). That count leaves out K.", "The relaxed crystal is itself among the listed phases, one built by analogy with a form of KBaBiO₄.", "No moments survive from a start with parallel spins.", "The band gap is indirect, from the zone-boundary point k = (0.5, 0.5, 0) to Γ. The least direct gap lies at Γ. Here k is in the reciprocal axes of the conventional cell."]}, "run_times": {"relaxation_and_ground_state": ["The learned potential PET-MAD, first guess at the structure, which DFT may not use (7 atoms): 15 s on 4 vCPUs (AMD EPYC).", "r²SCAN single point, 3 runs (7 atoms): from 8 s (75 k-points) to 18 s (100 k-points, spin-polarised) on 4 vCPUs (Intel Xeon), summing to 43 s.", "r²SCAN relaxation (7 atoms, 100 k-points, 5 steps): 9 s on 4 vCPUs (AMD EPYC).", "r²SCAN single point with band energies, 2 runs (7 atoms, 100 k-points): 7 s (bands at 7 k-points) and 20 s (bands at 60 k-points) on 4 vCPUs.", "r²SCAN+SOC single point with band energies (7 atoms, 75 k-points, bands at 9 k-points): 17 s on 4 vCPUs (Intel Xeon).", "Together these used 7.4 vCPU-minutes."]}}